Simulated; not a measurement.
{"formula": "Al2W3O12", "space_group": "Pbcn", "property": "the optical frequencies, with the atoms that move in each", "method": {"name": "lattice dynamics at Γ, starting from the crystal as relaxed in RPBE", "program": "our DFT code", "run_in": "RPBE", "as_run": ["Our DFT code calculated the vibrations at Γ by perturbation theory in RPBE, for the relaxed crystal."], "in_general": "The harmonic frequencies at the zone centre of the primitive cell are calculated in the ground state's own method and magnetic order, for a metal or an insulator. They leave out the longitudinal shift, anharmonicity and the rest of the zone, so they can't show that a crystal is stable. Against 15 or more crystals' measurements, r²SCAN's and HSE06's highest frequency was typically 2 or 3% off, more if soft. Our DFT code gives the force constants, or VASP the forces on displaced atoms, from which our own scripts take them. The scripts impose the crystal's symmetry and the acoustic sum rule, and find the modes."}, "notes": ["Our DFT code calculated the vibrations at Γ by perturbation theory in RPBE, for the relaxed crystal."], "values": {"lowest_optical_vibration_at_Γ_in_cm⁻¹": 51, "highest_vibration_at_Γ_without_the_longitudinal_shift_in_cm⁻¹": 1005}, "structure": {"cell": {"a": 12.991, "b": 9.256, "c": 9.331}, "sites": [["Al", "8d", 0.1177, 0.2502, 0.0316], ["W", "4c", 0, 0.5278, 0.25], ["W", "8d", 0.1442, 0.1089, 0.387], ["O", "8d", 0.0242, 0.186, 0.4397], ["O", "8d", 0.0708, 0.3605, 0.8709], ["O", "8d", 0.0888, 0.4157, 0.1539], ["O", "8d", 0.1399, 0.0824, 0.9144], ["O", "8d", 0.1613, 0.1448, 0.1995], ["O", "8d", 0.2455, 0.1867, 0.4923]], "relaxed_in": "RPBE", "starting_structure": "a calculated one from the Materials Project"}, "notes_on_the_results": {"notes": ["Optical vibrations at Γ in cm⁻¹, each with the element that has the largest share of its kinetic energy: 51 (77% O), 56 (60% W), 57 (66% W), 60 (49% W), 62 (66% W), 69 (66% W), 69 (61% W), 71 (51% O), 75 (53% W), 76 (65% W), 76 (52% W), 78 (72% W), 87 (58% W), 89 (67% W), 90 (65% W), 90 (52% W), 90 (86% O), 90 (75% O), 91 (56% W), 94 (64% W), 97 (68% W), 105 (66% O), 105 (69% W), 106 (76% W), 108 (62% W), 109 (69% O), 113 (67% O), 117 (75% W), 119 (50% W), 119 (76% W), 119 (76% W), 121 (76% W), 124 (58% W), 126 (54% W), 127 (68% W), 129 (73% W), 129 (75% W), 145 (80% O), 147 (70% W), 150 (60% W), 153 (57% W), 153 (77% O), 154 (70% O), 155 (57% O), 157 (97% O), 167 (84% O), 173 (68% O), 183 (78% O), 184 (87% O), 188 (83% O), 190 (86% O), 197 (90% O), 199 (82% O), 205 (76% O), 209 (78% O), 210 (80% O), 214 (90% O), 215 (90% O), 216 (88% O), 218 (87% O), 225 (91% O), 229 (88% O), 237 (87% O), 238 (91% O), 241 (89% O), 250 (95% O), 255 (77% O), 261 (71% O), 264 (93% O), 265 (72% O), 266 (80% O), 272 (90% O), 273 (85% O), 275 (81% O), 277 (76% O), 279 (82% O), 280 (89% O), 282 (76% O), 283 (77% O), 285 (83% O), 285 (81% O), 286 (74% O), 287 (84% O), 288 (82% O), 292 (81% O), 292 (88% O), 295 (88% O), 298 (86% O), 299 (86% O), 302 (93% O), 303 (79% O), 304 (74% O), 309 (89% O), 309 (87% O), 316 (89% O), 318 (77% O), 318 (70% O), 320 (88% O), 326 (86% O), 327 (69% O), 327 (82% O), 329 (86% O), 330 (89% O), 333 (80% O), 334 (73% O), 337 (71% O), 342 (83% O), 343 (72% O), 343 (93% O), 344 (85% O), 347 (60% O), 348 (95% O), 349 (76% O), 351 (93% O), 352 (73% O), 354 (88% O), 356 (83% O), 358 (52% O), 368 (59% O), 368 (76% O), 368 (54% O), 369 (58% O), 369 (91% O), 374 (69% O), 374 (82% O), 375 (57% Al), 376 (87% O), 377 (56% O), 377 (68% Al), 380 (97% O), 382 (72% O), 382 (50% O), 382 (49% O), 386 (56% O), 387 (49% O), 387 (51% O), 388 (63% O), 390 (73% O), 393 (79% O), 394 (50% O), 394 (59% O), 395 (67% O), 401 (55% O), 412 (56% O), 414 (51% Al), 426 (49% Al), 427 (71% Al), 429 (62% Al), 431 (73% Al), 435 (70% Al), 463 (68% Al), 474 (72% Al), 476 (71% Al), 793 (89% O), 797 (89% O), 797 (89% O), 799 (89% O), 799 (89% O), 803 (89% O), 805 (89% O), 806 (89% O), 809 (89% O), 809 (88% O), 815 (89% O), 840 (89% O), 843 (90% O), 847 (89% O), 847 (90% O), 851 (90% O), 853 (90% O), 855 (90% O), 856 (90% O), 858 (90% O), 859 (90% O), 861 (90% O), 861 (90% O), 862 (90% O), 862 (90% O), 867 (90% O), 867 (91% O), 867 (90% O), 868 (90% O), 942 (92% O), 951 (95% O), 954 (96% O), 966 (97% O), 969 (98% O), 978 (97% O), 979 (95% O), 981 (96% O), 983 (98% O), 984 (98% O), 987 (98% O), 988 (98% O), 990 (94% O), 990 (92% O), 996 (96% O), 997 (97% O), 999 (95% O), 1001 (98% O), 1005 (100% O). In a polar crystal these are the transverse frequencies.", "Each element's frequency in cm⁻¹, if one of its atoms moved in every primitive cell, all in step, with the other atoms held, as a root mean square over sites and directions: Al 374, W 308 and O 552. The root mean square of all the frequencies at Γ, with the three acoustic ones as zero, is 498 cm⁻¹."]}, "run_times": {"this_calculation": ["Our DFT code, RPBE DFPT Γ-point phonons with their ground state (68 atoms, 8 k-points): 5.0 min on 16 vCPUs (AMD EPYC)."]}}